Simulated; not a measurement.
{"formula": "V5Cr4Ir", "space_group": "P4/mmm", "property": "plasma frequency and Fermi velocity", "method": {"name": "r²SCAN", "program": "The DFT code and BoltzTraP2 26.3.1", "known_error": "In our tests on 28 metals, its plasma frequencies missed the measured ones by 13% in the median and were mostly too high, most of all in the magnets Fe and FeSn, at 1.7 and 2.6 times the measured."}, "notes": ["BoltzTraP2 interpolated the bands from 429 irreducible k-points. The sums over the Fermi surface are at 300 K, without spin–orbit coupling. The plasma frequency is Drude's, unscreened. All electrons are taken to have one mean free path λ, which isn't calculated. Correlations that make electrons heavier are left out.", "These are the figures of the magnetic order that is given, and can change much with that order.", "The remaining notes are on the crystal's structure and ground state.", "r²SCAN puts the magnetic metals Cr, Fe and Co too low in energy beside many of their compounds, so one that has been made can seem unstable, most of all where that element is among its competing phases.", "r²SCAN can give a metal moments that are too large, or that the real one lacks, and can choose the wrong order."], "values": {"plasma_frequency_eV": 4.05, "rms_fermi_velocity_1e5_m_per_s": 3.67, "resistivity_times_mean_free_path_1e-16_ohm_m2": 12.7, "lowest_plasma_frequency_eV": 2.94, "highest_plasma_frequency_eV": 4.5, "resistivity_times_mean_free_path_along_best_axis_1e-16_ohm_m2": 10.4, "resistivity_times_mean_free_path_along_worst_axis_1e-16_ohm_m2": 22.9, "spin_polarisation_of_current_percent": -19}, "structure": {"cell": {"a": 2.943, "c": 14.824}, "sites": [["V", "1a", 0, 0, 0], ["V", "2g", 0, 0, 0.198], ["V", "2g", 0, 0, 0.391], ["Cr", "2h", 0.5, 0.5, 0.0992], ["Cr", "2h", 0.5, 0.5, 0.298], ["Ir", "1d", 0.5, 0.5, 0.5]], "relaxed_in": "r²SCAN", "starting_structure": "a calculated one from the Alexandria database"}, "ground_state": {"method": "r²SCAN", "program": "dft", "energy_above_hull_meV_per_atom": 102, "magnetic_order": "ferrimagnetic"}, "notes_on_the_results": {"notes": ["The plasma frequency is 4.50 eV in the ab plane and 2.94 along c, with a root mean square of 4.05.", "The resistivity times λ is 10.4 × 10⁻¹⁶ Ω m² in the ab plane and 22.9 along c, with a harmonic mean of 12.7.", "The mean plasma frequency is 2.58 eV for the majority spin and 3.12 eV for the minority spin, which add in squares. In these sums the two spins have 0.11 and 0.49 states per eV and atom, with root-mean-square velocities of 5.56 and 3.12 × 10⁵ m/s. With one relaxation time, the current's spin polarisation is 19%, in favour of the minority spin."]}, "run_times": {"this_property": ["r²SCAN single point with band energies, 5 runs (10 atoms, 676 k-points, spin-polarised): from 12 s (bands at 162 k-points) to 26 s (bands at 429 k-points) on 16 vCPUs (AMD EPYC), summing to 1.7 min.", "BoltzTraP2, band interpolation and Boltzmann transport, 3 runs (10 atoms, 21 bands): from 6 s (77 irreducible k-points) to 7 s (429 irreducible k-points) on 4 vCPUs (AMD EPYC), summing to 20 s.", "Together these used 29 vCPU-minutes."]}}